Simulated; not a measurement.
{"formula": "Cs4CaCd3Cl12", "space_group": "Im-3m", "property": "orbital make-up of the electronic states", "method": {"name": "r²SCAN+rVV10, with Löwdin's projections of the states", "program": "our DFT code", "known_error": "In our tests on 61 crystals, our DFT code and VASP agreed within 0.05 eV on a centre and 1 point on a share nine times in ten, but another choice of orbitals often changes a share by 10 to 60% of itself, and typically moves a centre by 0.1 eV, or by 0.3 for an early metal's d and 0.7 for a metal's p."}, "notes": ["Our DFT code projects the states on free atoms' orbitals, made orthogonal by Löwdin's method, and our own script averages over energy, so counts and shares are approximate.", "A shell's centre is the mean energy of the middle 80% of its filled states, over all its element's atoms, and its marks are the means around their 10% and 90% points. Its count includes its share of the bonds, so a formally empty shell has one too.", "In our tests against measurement (in arXiv:1505.05245 and arXiv:2007.11150), r²SCAN put the d states of Zn and Cd 1.6 to 3.2 eV too high.", "Energies are from the valence-band top, and states are counted down to −17 eV. A shell may have gaps between its marks, so its centre is a mean and needn't be a level. Weight in a distant band can pull a mark far out, and the centre too.", "The shares of the highest filled and the lowest empty state are means over any states that are degenerate with them. Those within 0.3 eV can differ, since a flatter band nearby can outweigh that state.", "The empty d shell of Ca is projected on for the shares, and not for the counts.", "The empty d shell of Cs isn't projected on, so the other atoms' shares take in part of that weight.", "The d shell of Ca is wide enough to take in part of the neighbours' states, so its weight in the filled states can be too high.", "These states are calculated without spin–orbit coupling, which would split Cs 5p.", "The remaining notes are on the crystal's structure and ground state.", "The gap of a halide in r²SCAN+rVV10 is typically 25 to 35% too narrow, by our tests."], "caution": "Some of these results are doubtful; see the notes after them.", "values": {"filled_shells": {"Cs 5p": {"electrons_per_atom": 6.0, "centre_eV": -5.99, "lower_mark_eV": -6.1, "upper_mark_eV": -5.9}, "Cd 4d": {"electrons_per_atom": 10.0, "centre_eV": -6.67, "lower_mark_eV": -6.9, "upper_mark_eV": -6.1}, "Cl 3p": {"electrons_per_atom": 5.7, "centre_eV": -1.27, "lower_mark_eV": -3.0, "upper_mark_eV": -0.5}}, "shares_within_0.3_eV_of_the_valence_band_top_percent": {"Cl 3p": 93, "Cd 4d": 6, "the rest": 1}, "shares_within_0.3_eV_of_the_conduction_band_bottom_percent": {"Cl 3p": 10, "the rest": 89}, "shares_of_the_highest_filled_state_percent": {"Cl 3p": 89, "Cd 4d": 10}, "shares_of_the_lowest_empty_state_percent": {"Cl 3p": 7, "the rest": 92}}, "structure": {"cell": {"a": 10.507}, "sites": [["Cs", "8c", 0.25, 0.25, 0.25], ["Ca", "2a", 0, 0, 0], ["Cd", "6b", 0, 0.5, 0.5], ["Cl", "12d", 0.25, 0, 0.5], ["Cl", "12e", 0.2542, 0, 0]], "relaxed_in": "r²SCAN+rVV10", "starting_structure": "a calculated one from the Alexandria database"}, "ground_state": {"method": "r²SCAN+rVV10", "program": "our DFT code", "energy_above_hull_meV_per_atom": 0, "magnetic_order": "none"}, "notes_on_the_results": {"notes": ["The highest energy at which Cs 5p holds most of the states is −5.87 eV, and the next band begins 1.35 eV above that.", "The rest of the states lies in shells that aren't named, such as most elements' outer s, or in no orbital, as between the atoms. At the conduction-band bottom it is so large that the named shells are a poor description. Most metals' empty p shells aren't projected on, so their neighbours' counts and shares take in part of that weight."]}, "run_times": {"this_property": ["Our DFT code, r²SCAN+rVV10 single point with density of states, 2 runs (20 atoms, 4×4×4 k-mesh, 8×8×8 k-mesh for the density of states): 20 to 39 s each on 16 vCPUs (Intel Xeon).", "Of these, the runs added for the analysis of the shells (methods run: r²SCAN+rVV10) used 5.3 vCPU-minutes.", "Of these, the runs added for the analysis of the band edges (methods run: r²SCAN+rVV10) used 10 vCPU-minutes.", "A calculation may also rest on runs that weren't added for it."]}}